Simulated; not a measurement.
{"formula": "VCoPt", "space_group": "Cmcm", "property": "magnetocrystalline anisotropy and orbital moments", "method": {"name": "r²SCAN with spin–orbit coupling, in the projected form, by second variation, summed by tetrahedra", "program": "dft", "known_error": "On 20 ferromagnetic metals in our tests, given their measured structures and orders, it had the measured easy direction for 16 and the anisotropy constant within a factor of two for 10, but another order can reverse its sign. r²SCAN has no unique form for spins that can tilt. On 60 random magnets with small cells, in the DFT code but with smearing, older PAW data and coarser k-meshes, the spin–orbit part in its multicollinear form, which we trust less, differed from the projected form's by a median of 21%, and had the other sign for 6. In the projected form, second variation came within 10% of self-consistent runs for 56 of the 58 of those that had both."}, "notes": ["With so heavy an element, second variation can be a third off a self-consistent result.", "The anisotropy is for 0 K, and includes the dipolar energy. We haven't tested the orbital moments against measurements.", "The remaining notes are on the crystal's structure and ground state.", "r²SCAN puts the magnetic metals Cr, Fe and Co too low in energy beside many of their compounds, so one that has been made can seem unstable, most of all where that element is among its competing phases.", "r²SCAN can give a metal moments that are too large, or that the real one lacks, and can choose the wrong order."], "structure": {"cell": {"a": 3.679, "b": 11.167, "c": 3.848}, "sites": [["V", "4c", 0, 0.0996, 0.25], ["Co", "4c", 0, 0.748, 0.25], ["Pt", "4c", 0, 0.4142, 0.25]], "relaxed_in": "r²SCAN", "starting_structure": "a calculated one from the Alexandria database"}, "values": {"anisotropy_constant_MJ_per_m3": 8.46, "anisotropy_energy_meV_per_magnetic_atom": 1.0, "easy_axis": "b", "hard_axis": "a", "direction_is_clear_of_the_k_point_error": true, "orbital_moments_μB": {"spins along b": {"V": 0.009, "Co": 0.081, "Pt": 0.018}, "spins along c": {"V": -0.013, "Co": 0.059, "Pt": 0.013}}}, "ground_state": {"method": "r²SCAN", "program": "dft", "energy_above_hull_meV_per_atom": 117, "magnetic_order": "antiferromagnetic"}, "notes_on_the_results": {"notes": ["In the calculated order, spins are opposed in all of the Co–V pairs at 2.48 Å and in all at 2.57 Å. The real crystal's pattern can be another.", "Spin–orbit coupling is added to the collinear state by second variation. In r²SCAN the spin moments within atomic spheres are V ±1.35, Co ±1.77, Pt ±0.03 μB. The magnetic atoms are taken to be those of V and Co.", "The easiest direction is b. Spins along c cost 1.04 meV per magnetic atom more, and along a, the hardest, 1.45. The barrier between the first two is K = 8.46 MJ/m³, to within about 0.21 from the k-points and how they are summed.", "In meV per magnetic atom, the energy along c less that along b is made of +1.01 from spin–orbit coupling in second variation with smearing, +0.05 from removing the smearing and −0.02 from the dipolar fields between the atoms (without a sample's shape). Half the change in each element's spin–orbit energy is V −0.07, Co +0.17, Pt +0.88. That splits what two elements cause together equally between them, and would add up to the first part if second order were exact.", "Orbital moments are means over a site's atoms, projected on orthogonalised (Löwdin) atomic orbitals, in second variation, and positive where parallel to the atom's spin.", "The dipolar part is summed over the spin density of the run without spin–orbit coupling. It leaves out each atom's field on itself, taking an atom to be all the points that lie nearest to it.", "In its projected form, r²SCAN sees the spin density only along the direction that is being tested, so a tilt of the spins away from that direction has no exchange field.", "The finest k-mesh has 2,304 points. The directions' energies are summed on it by tetrahedra, which have no smearing but converge more slowly with the k-mesh. The density, the spin and orbital moments and the elements' shares have a Gaussian smearing of 0.1 eV. The PAW data and the cutoff, of 627 eV, are the defaults of the DFT code."]}, "run_times": {"this_property": ["r²SCAN single point (12 atoms, 288 k-points, spin-polarised): 70 s on 8 vCPUs (Intel Xeon).", "NumPy and SciPy, dipolar sum over the spin density: 8 s on 8 vCPUs (Intel Xeon).", "r²SCAN single point with force-theorem magnetic anisotropy, continued from the converged state (12 atoms, 288 k-points, 2,304-point k-mesh for the non-self-consistent bands, spin-polarised): 13 min on 8 vCPUs (Intel Xeon).", "Together these used 1.9 vCPU-hours."]}}